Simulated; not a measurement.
{"formula": "Hf3NbZn8", "space_group": "R3m", "property": "orbital make-up of the electronic states", "method": {"name": "r²SCAN, with Löwdin's projections of the states", "program": "our DFT code", "known_error": "In our tests on 61 crystals, our DFT code and VASP agreed within 0.05 eV on a centre and 1 point on a share nine times in ten, but another choice of orbitals often changes a share by 10 to 60% of itself, and typically moves a centre by 0.1 eV, or by 0.3 for an early metal's d and 0.7 for a metal's p."}, "notes": ["Our DFT code projects the states on free atoms' orbitals, made orthogonal by Löwdin's method, and our own script averages over energy, so counts and shares are approximate.", "A shell's centre is the mean energy of the middle 80% of its filled states, over all its element's atoms, and its marks are the means around their 10% and 90% points. Its count includes its share of the bonds, so a formally empty shell has one too.", "In our tests against measurement (in arXiv:1505.05245 and arXiv:2007.11150), r²SCAN put the d states of Zn and Cd 1.6 to 3.2 eV too high.", "Energies are from the Fermi level, and states are counted down to −17 eV. A shell may have gaps between its marks, so its centre is a mean and needn't be a level. Weight in a distant band can pull a mark far out, and the centre too.", "Densities of states are of both spins, and are converged to about 5%, except beside narrow peaks and in dips. Those at the Fermi level are averaged over about 0.1 eV, so beside a steep edge they take in its tail.", "The rest of the states lies in shells that aren't named, such as most elements' outer s, or in no orbital, as between the atoms. Most metals' empty p shells aren't projected on, so their neighbours' counts and shares take in part of that weight.", "These states are calculated without spin–orbit coupling, which would split Hf 5d.", "The remaining notes are on the crystal's structure and ground state.", "r²SCAN can give a metal moments that are too large, or that the real one lacks, and can choose the wrong order."], "values": {"filled_shells": {"Hf 5d": {"electrons_per_atom": 3.6, "centre_eV": -1.83, "lower_mark_eV": -6.0, "upper_mark_eV": -0.4}, "Nb 4d": {"electrons_per_atom": 4.8, "centre_eV": -1.53, "lower_mark_eV": -4.9, "upper_mark_eV": -0.3}, "Zn 3d": {"electrons_per_atom": 9.9, "centre_eV": -7.47, "lower_mark_eV": -8.1, "upper_mark_eV": -6.9}}, "states_at_the_fermi_level_per_eV_per_atom": 0.48, "mean_states_per_eV_per_atom_in_ranges_from_the_fermi_level": {"−1.5 to 0 eV": 0.66, "−0.3 to 0 eV": 0.5, "0 to 0.3 eV": 0.58, "0 to 1.5 eV": 0.39}, "shares_at_the_fermi_level_percent": {"Hf 5d": 47, "Nb 4d": 23, "Zn 3d": 2, "the rest": 28}, "states_at_the_fermi_level_per_eV_per_atom_of_its_element": {"Hf 5d": 0.9, "Nb 4d": 1.35, "Zn 3d": 0.015}}, "structure": {"cell": {"a": 5.105, "c": 25.142}, "sites": [["Hf", "3a", 0, 0, 0], ["Hf", "3a", 0, 0, 0.1263], ["Hf", "3a", 0, 0, 0.5038], ["Nb", "3a", 0, 0, 0.6285], ["Zn", "3a", 0, 0, 0.3141], ["Zn", "3a", 0, 0, 0.8146], ["Zn", "9b", 0.1674, 0.8326, 0.3972], ["Zn", "9b", 0.1666, 0.8334, 0.8984]], "relaxed_in": "r²SCAN", "starting_structure": "a calculated one, made by putting other elements into a structure from the Materials Project or the Crystallography Open Database and relaxing it with the learned potential PET-OMat"}, "ground_state": {"method": "r²SCAN", "program": "our DFT code", "energy_above_hull_meV_per_atom": 9, "magnetic_order": "antiferromagnetic"}, "notes_on_the_results": {"notes": ["Within 1.5 eV of the Fermi level the density of states, per eV and atom and averaged over about 0.1 eV, is highest (0.84) at −0.70 eV. It stays above half of that from −2.08 to +0.47 eV, which reaches beyond those 1.5 eV. Within 1.5 eV of the Fermi level it is lowest (0.11) at +1.40 eV."]}, "run_times": {"this_property": ["Our DFT code, r²SCAN single point with density of states (24 atoms, 8×8×8 k-mesh, 15×15×15 k-mesh for the density of states, spin-polarised): 18 min on 16 vCPUs (AMD EPYC)."]}}